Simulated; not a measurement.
{"formula": "SrSn3Te4", "space_group": "Cmmm", "property": "Bader charges", "method": {"name": "r²SCAN+rVV10, with Bader's analysis of the density", "program": "our DFT code", "known_error": "In our tests on over 100 crystals, our DFT code's and VASP's mean charges of an element differed by 0.01 e in the median, and by about 0.3 e at most, in perchlorates, where our DFT code's match a calculation with all the electrons."}, "notes": ["Sites are numbered by element in the order of the structure's list, and are given only where an element's atoms differ by 0.05 e or more.", "A Bader charge is not an oxidation state: in a salt it's usually smaller, and in an alloy it also counts how the atoms share the space.", "Our own script averages the atoms' charges, and gives any maximum of the density on a bond between two like atoms of a non-metal or metalloid to those atoms.", "The values leave out spin–orbit coupling.", "The remaining notes are on the crystal's structure and ground state.", "The ground state's two gaps alone don't show whether spin–orbit coupling has inverted the bands.", "With spin–orbit coupling a gap in r²SCAN+rVV10 is usually too narrow, unless the bands are inverted, so it needn't be nearer the real one than the gap without."], "caution": "The crystal's structure or ground state is in some doubt; see the notes after the results.", "values": {"mean_charges_e": {"Sr": 1.44, "Sn": 0.73, "Te": -0.91}, "charges_of_unlike_sites_e": {"Sn1": 0.79, "Sn2": 0.7, "Te1": -0.97, "Te2": -0.84}, "mean_basin_volumes_Å3": {"Sr": 20.2, "Sn": 26.3, "Te": 41.9}}, "structure": {"cell": {"a": 9.126, "b": 12.884, "c": 4.541}, "sites": [["Sr", "2a", 0, 0, 0], ["Sn", "2b", 0.5, 0, 0], ["Sn", "4f", 0.25, 0.25, 0.5], ["Te", "4h", 0.2579, 0, 0.5], ["Te", "4i", 0, 0.2541, 0]], "relaxed_in": "r²SCAN+rVV10", "starting_structure": "a calculated one from the Alexandria database"}, "ground_state": {"method": "r²SCAN+rVV10", "program": "our DFT code", "energy_above_hull_meV_per_atom": 42, "magnetic_order": "none"}, "notes_on_the_results": {"notes": ["The remaining notes are on the crystal's structure and ground state.", "In r²SCAN+rVV10, a gap as narrow as this crystal's is often half the real one, or less."]}, "run_times": {"this_property": ["Our DFT code, r²SCAN+rVV10 single point with Bader charges (8 atoms, 128 k-points): 23 s on 4 vCPUs (AMD EPYC)."]}}